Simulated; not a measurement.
{"formula": "SrCaNi", "space_group": "P2_1/m", "property": "plasma frequency and Fermi velocity", "method": {"name": "r²SCAN+rVV10", "program": "The DFT code and BoltzTraP2 26.3.1", "known_error": "In our tests on 28 metals, its plasma frequencies missed the measured ones by 13% in the median and were mostly too high, most of all in the magnets Fe and FeSn, at 1.7 and 2.6 times the measured."}, "notes": ["BoltzTraP2 interpolated the bands from 1080 irreducible k-points. The sums over the Fermi surface are at 300 K, without spin–orbit coupling. The plasma frequency is Drude's, unscreened. All electrons are taken to have one mean free path λ, which isn't calculated. Correlations that make electrons heavier are left out.", "These are the figures of the magnetic order that is given, and can change much with that order."], "caution": "The crystal's structure or ground state is in some doubt; see the notes after the results.", "structure": {"cell": {"a": 6.64, "b": 4.048, "c": 7.997, "beta": 111.64}, "sites": [["Sr", "2e", 0.2502, 0.25, 0.1986], ["Ca", "2e", 0.2225, 0.25, 0.6983], ["Ni", "2e", 0.5841, 0.25, 0.0198]], "relaxed_in": "r²SCAN+rVV10", "starting_structure": "a calculated one from the Alexandria database"}, "values": {"plasma_frequency_eV": 2.54, "rms_fermi_velocity_1e5_m_per_s": 3.18, "resistivity_times_mean_free_path_1e-16_ohm_m2": 27.6, "lowest_plasma_frequency_eV": 2.34, "highest_plasma_frequency_eV": 2.69, "resistivity_times_mean_free_path_along_best_axis_1e-16_ohm_m2": 25.3, "resistivity_times_mean_free_path_along_worst_axis_1e-16_ohm_m2": 29.8}, "ground_state": {"method": "r²SCAN+rVV10", "program": "dft", "energy_above_hull_meV_per_atom": 81, "magnetic_order": "antiferromagnetic", "kind_of_order_is_decided_in_this_method": false}, "notes_on_the_results": {"notes": ["The plasma frequency is 2.69 eV at 7° from the normal to the ab plane, 2.59 at 7° from a and 2.34 along b, with a root mean square of 2.54. On their own k-mesh, these sums have 0.81 states per eV and atom at the Fermi level.", "The resistivity times λ is 25.3 × 10⁻¹⁶ Ω m² at 18° from [101], 28.2 along b and 29.8 at 6° from [10−1], with a harmonic mean of 27.6.", "The remaining notes are on the crystal's structure and ground state.", "Another structure of this formula, one from Alexandria in space group P2_1/m too but with its atoms arranged differently, lies 36 meV per atom below the crystal.", "The magnetic order is undecided, since the lowest states are too close to rank with confidence. DFT often gives a metal weak moments that the real one lacks, so this one's may not be real."]}, "run_times": {"this_property": ["r²SCAN+rVV10 single point with band energies, 8 runs (12 atoms, 216 k-points, spin-polarised): from 64 s (bands at 154 k-points) to 3.5 min (bands at 320 k-points) on 16 vCPUs, summing to 16 min.", "BoltzTraP2, band interpolation and Boltzmann transport, 4 runs (12 atoms, 16 bands): from 3 s (56 irreducible k-points) to 7 s (1,080 irreducible k-points) on 4 vCPUs (Intel Xeon), summing to 18 s.", "Together these used 4.2 vCPU-hours."]}}